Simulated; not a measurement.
{"formula": "Sm2Ti2O5S2", "space_group": "I4/mmm", "property": "point defect", "of": {"defect": "S vacancy"}, "method": {"name": "DD-RSH-CAM supercell at one k-point, with the atoms held where r²SCAN left them after a search in PBEsol, and corrected for its size", "program": "VASP 6.6.1, with our DFT code for the band gap and the permittivities, and pydefect 0.10.1 for the correction", "known_error": "Seven anion vacancies' levels were 0.2 eV from measured ones on average."}, "notes": ["Charges from +2 to 0 were calculated, in a supercell of 99 atoms whose images lie 11.4 Å apart. There, at one mean-value k-point, away from Γ, VASP relaxed five defect structures with PBEsol, and then, with r²SCAN, the best at each charge that the defect held. A relaxation stops, often at its first step in the second functional, once it is predicted to gain under 4 meV more in the first or 8 meV in the second, and that gain is counted. One that runs out of steps may have up to 50 meV left. The size correction (after Kumagai and Oba) uses a static permittivity of 24 to 59 by axis.", "The remaining notes are on the crystal's structure and ground state.", "Sm is calculated as trivalent, with its 4f electrons held in the core, so their moment and levels are left out. Its PAW file is pslibrary's, regenerated with an added f projector that was set by agreement with VASP.", "Sm's empty 4f level may really lie below the conduction band, and narrow the gap.", "The gap in r²SCAN is typically 20 to 30% too narrow, by our tests."], "caution": "Some of these results are doubtful; see the notes after them.", "values": {"stable_charges": null, "transition_levels": null}, "structure": {"cell": {"a": 3.816, "c": 23.136}, "sites": [["Sm", "4e", 0, 0, 0.3344], ["Ti", "4e", 0, 0, 0.0776], ["O", "2a", 0, 0, 0], ["O", "8g", 0, 0.5, 0.0972], ["S", "4e", 0, 0, 0.2038]], "relaxed_in": "r²SCAN", "starting_structure": "a measured one from the Crystallography Open Database"}, "ground_state": {"method": "r²SCAN", "program": "our DFT code", "energy_above_hull_meV_per_atom": 0, "magnetic_order_without_4f_moments": "none"}, "notes_on_the_results": {"notes": ["VASP then ran DD-RSH-CAM on two of the defect's structures and on the perfect cell, with the atoms held. Those are the states that were stable in r²SCAN or might become so, and the hybrid hasn't tested any other charge. The valence-band top is the perfect cell's highest level, moved by r²SCAN's step from its k-point to the true top, and the gap of 2.7 eV is DD-RSH-CAM's by our DFT code. The 4f electrons of Sm are held in the core, so any band edge, level or trapping that they would bring is left out. DD-RSH-CAM's share of exact exchange falls from 100% at short range to 16% at long range, which is the inverse of the crystal's electronic permittivity, and is half way between at 0.4 Å. Where a band edge is made of d levels whose shell isn't full, DD-RSH-CAM's gap can be far too wide: by 1 to 3 eV in the monoxides from MnO to NiO (Liu et al., 2020, J. Phys.: Condens. Matter 32, 015502). In our tests it is 0.7 eV too wide in TiO₂, whose shell is empty, and in LiCoO₂, whose cobalt has no moment, it is 6.5 eV where HSE06 gives 4.2.", "Its levels in DD-RSH-CAM aren't settled, since at a charge of +1 a carrier has a wide orbital, which in so small a cell gains up to 0.3 eV too much by exchange with itself.", "Counting from the valence-band top, the study from r²SCAN's energies, in HSE06's gap of 2.0 eV, has (+2/+1) shallow, about 0.025 eV from the conduction-band bottom by a hydrogen-like model; (+1/0) shallow, under 0.01 eV from the conduction-band bottom by a hydrogen-like model.", "These further numbers aren't settled. By DD-RSH-CAM's own states, at +2 and +1, (+2/+1) lies 0.43 eV below the conduction-band bottom. The energy of so spread an electron depends on the cell. At its one k-point, the perfect crystal's lowest empty level lies 0.16 eV above the conduction-band bottom, and the electron gains up to 0.25 eV by exchange with itself."]}, "run_times": {"this_property": ["Our DFT code, r²SCAN DFPT permittivity and Born charges with their ground state (11 atoms, 128 k-points, 512-point k-mesh for the field's response in a reduced basis, 1,536-point k-mesh for the sum of the electric susceptibility): 4.2 min on 16 vCPUs (Intel Xeon).", "Our DFT code, RPA@r²SCAN dielectric matrix at one q-point with its ground state (11 atoms, 9 k-points, 703 empty bands, 150 eV screening cutoff): 14 s on 16 vCPUs (AMD EPYC).", "Our DFT code, DD-RSH-CAM single point (11 atoms, 147 k-points): 59 s on 16 vCPUs (AMD EPYC).", "Our DFT code, DD-RSH-CAM's screened stand-in single point with band energies (11 atoms, 147 k-points, bands at 1 k-point): 72 s on 16 vCPUs (AMD EPYC).", "Our DFT code, r²SCAN single point (11 atoms, 49 k-points): 6 s on 4 vCPUs (AMD EPYC).", "Our DFT code, HSE06 single point with band energies (11 atoms, 147 k-points, bands at 1 k-point): 1.9 min on 16 vCPUs (AMD EPYC).", "Our DFT code, r²SCAN single point with band energies (11 atoms, 144 k-points, bands at 4 k-points): 11 s on 4 vCPUs (AMD EPYC).", "Our DFT code, r²SCAN DFPT Γ-point phonons, permittivity and Born charges with their ground state (11 atoms, 128 k-points, 512-point k-mesh for the field's response in a reduced basis, 1,536-point k-mesh for the sum of the electric susceptibility): 7.8 min on 16 vCPUs (AMD EPYC).", "pydefect, finite-size charge corrections, 8 runs: 2 to 3 s each on 4 vCPUs (Intel Xeon), summing to 17 s.", "Its runs, timed or not, include those on the perfect crystal, and the semilocal search for the defect's structures."]}}